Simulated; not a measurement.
{"film": "amorphous In–Ga–Zn oxide (In:Ga:Zn = 1:3:2)", "defect": "a proton", "series": "Protons in whole cells of amorphous In–Ga–Zn oxides, from film to film", "method": "Plane-wave PAW DFT in our DFT code, at the one k-point (¼, ¼, ¼) and at the film's own fixed lattice. r²SCAN found the structures, with the middle of a smooth cutoff at 330 eV in the searches and then at 540 eV. HSE06, DD-PBE0 and HISS are single points at those structures, at 510 eV. DD-PBE0 has 1/ε∞ = 0.294 of exact exchange, by the film's calculated ε∞, and HISS is a double range-separated hybrid. An even number of electrons was relaxed without spin, and then tested for a lower magnetic state in r²SCAN, but not in the hybrids. \"HSE06, relaxed\" has each structure converged again in HSE06. The search alone was at the k-point (½, ½, ½). A site is named by the metals about its O in the perfect film. The proton was relaxed from three starts on every O, and from more on the lower ones, with no anneal of the film. The hydride was relaxed in holes throughout the cell, and again about the lowest. A minimum or a hop wasn't kept if its atoms that move over 0.5 Å are 20 or more, and form a chain across the cell, and so join their own images. A glass can relax for good when it's disturbed. So at low or limiting minima the defect was undone and the film relaxed, and any gain of over 0.05 eV was added back there, and at each minimum that is nearer to that film than to the first. That test can miss a gain, so a low site may still owe some of its depth to one. It can also find a gain that a form hadn't taken, which puts that form too high. H⁻ was also searched at a few single sites of the same cell, at (¼, ¼, ¼) and with its hops. The lowest of those forms count too where, after tests for a chain and for a gain, they lie clearly under the others in r²SCAN or in a hybrid's single point. At −1, H was also searched throughout the cell as a hydroxyl beside two electrons that metals trap, mostly by drawing two metals together as the O between them made way. That search was at (¼, ¼, ¼), and passed over any form whose undoing left the glass itself lower. Each such form has its own correction for images. It had no hops, so how fast it arises is unknown. Hops between those minima were then tried in rounds, the likeliest to carry the flow first, by nudged elastic bands or from guessed saddles, and each saddle was converged and relaxed down both sides. It gets the lesser of their gains, and lies no lower than either. A converged elastic band also joins its own ends, at its top, and a low one that failed to was run longer, with twice the images. A band can step over a narrow saddle or a gain, or pass through a minimum or a hop that spans the cell, and so may join its ends too low. The search paired only minima whose O lie within 3.5 Å in the perfect film, and tried at most two hops between two O. But the film can shift two O together, so a last stage also allowed pairs whose O lie further apart, and any hop that was guessed to be low. It tried those that were likely to lower the way across, in up to six rounds. The long-range barrier is the top of the lowest way that was found from a site to its own periodic image, over the cell's lowest site, without the zero-point energy. The diffusivity D is that of one defect in equilibrium on the whole periodic network, as the mean of three axes. The search aims at the lowest way in any direction, so D is often that of one channel, which repeats from cell to cell. Rates are from harmonic transition-state theory with quantum modes and no thermal expansion, times Skodje and Truhlar's tunnelling factor for a parabolic barrier. A prefactor is one saddle's rate divided by exp(−barrier/kT), so it includes the zero-point energy, which the barrier leaves out. Every method's rate has r²SCAN's prefactor, in which any other mode within 15 cm⁻¹ of zero counts as 15. The modes are the whole cell's, at the search's settings. A site's share of the time includes its vibrations' free energy, and a rate from the lowest site counts only for that site's share. Only the sites and saddles that matter most were converged at 540 eV, and have their own hybrids and modes. The rest keep the search's energies, moved as those moved on average, though a hybrid can reorder them by a few tenths of an eV. A linear fit of ours, of the hybrids' energies to interatomic distances, then picked any further minima of charge +1 that a hybrid might put under the lowest, and up to three of those were converged too. One was passed over if it lay in another relaxed film, or if its own or a neighbour's undoing showed a gain in r²SCAN, or by that fit one of over half its depth in a hybrid. No value is the fit's. It also picked saddles to converge, where their assumed heights made a hybrid's way across seem too low or too high. A step's free energy is never taken as lower than that of either end. Where unconverged minima more than halved D in that way, the weightiest were converged too. A missed hop would make D too low, and a missed deeper site too high. A real film also has rarer and deeper sites than one cell, and other defects that trap, so fewer defects should move more slowly there. A formation energy has the Fermi level at the same method's conduction edge, with the atoms at rest, counts O from ½O₂ and H from ½H₂, and has Kumagai and Oba's correction for a charge's images, as the mean over the cell's converged structures at that charge. The level is the Fermi level at which the lowest forms that were found at the two charges tie, wherever they lie in the cell. It's counted from that edge, so one in the gap is negative. D at the edge is for the Fermi level at the conduction edge, if the proton freely becomes the cell's lowest hydride or, where that was searched, its lowest hydroxyl beside two trapped electrons, which are assumed not to move. It counts H's own three modes in each. A hydride can in fact hop, which may raise it by several decades where the (+1/−1) level is in the gap, while a lower form at −1 would lower it. In, Ga and Zn count as bonded to O within 2.65, 2.35 and 2.5 Å, and to H within 2.45, 2.2 and 2.25. A bond to O is broken or made if it passes that by 0.15 Å on both sides. Each quantity is over those cells that have it. In 1 of the cells a low site came from another search, and is taken to be in equilibrium with the rest, though no hop joins it to the network.", "film's_making": "The film is modelled by 8 cubic, periodic and stoichiometric cells of 168 atoms, with no surface and no hydrogen of their own. A learned potential cooled each from a melt, at 10 K/ps from 1,900 to 700 K, at no pressure. r²SCAN relaxed the cells to zero pressure, though a cube keeps a shear stress of about 1 GPa, and aged them: it put a vacancy (neutral, and +2) or a proton at each O, or a hydride beside each metal atom, relaxed, undid that and relaxed again, and kept any form that was over 0.04 eV lower with no O–O or metal–metal bond. A wider search can still find lower ones. A sputtered or ALD film isn't made so, and its structure may differ.", "known_errors": {"sites": "In six cells of different compositions, r²SCAN's search for the proton went on with more starts at every O and about 70% more hops, which lowered the lowest site in one, by 0.06 eV. An anneal by a learned potential, of 32 ps at up to 900 K, then led to a deeper site in two, by 0.12 and 0.18 eV (9 and 15% of the long-range barrier), or in all six, by up to 0.5, if changes that span the cell count. None of those cells was of lowered density. Some of a site's depth in a hybrid may be a gain of the film's that r²SCAN lacks. The remaining tests were of defects at single sites in such films. Forms in five compositions were relaxed again in cells eight times as large, in r²SCAN at the lower cutoff and with no new search. Some bare vacancies then gave their electrons to the band, and fell by 0.4 to 1.5 eV (30% of r²SCAN's gap or more), so the small cell can hold forms that a film wouldn't. They were all three neutral ones whose filled level lay within 0.3 eV of the conduction edge, three of 13 from there to 0.7, and seven of nine at +1 within 0.6, but none of 13 deeper forms. With electrons kept at the defect, 39 levels moved by 0.05 eV (root mean square; 4% of that gap), and 81 formation energies by 0.06, but 20 others, in which more than five atoms move over 0.5 Å, by 0.18 (15%). At the same structures, 16 r²SCAN levels differed in VASP by 0.04 eV, and 40 formation energies by 0.07 (root mean squares; 3 and 5% of the gap). From each method's conduction edge, 29 levels lay on average 0.57 eV higher in r²SCAN than in the RPA with G₀W₀'s edge, and 0.40 higher in HSE06 (19 and 14% of G₀W₀'s gap). DD-PBE0's and HISS's differed from the RPA's by 2 and 5% of it (root mean squares), though their gaps are 17% wider. Those tests were made before the hydroxyl was searched at −1. With about twice the starts its energy stayed within 0.05 eV at 17 of 24 sites, fell at six, by up to 0.3 eV (about 25% of r²SCAN's gap), and rose at one, by 0.4. A site then also starts from the whole cell's other minima, which lowered about one in eight, by a median of 0.3 eV and up to 1.2. Others may be missed by as much. In cells eight times as large, 20 forms with two electrons trapped beside one H were relaxed again too. Five of the nine whose filled level lay over r²SCAN's conduction edge or within 0.3 eV of it gave them to the band, but none of 11 deeper ones. With their electrons kept, their levels moved by 0.05 eV (root mean square; 3% of r²SCAN's gap). With the hydroxyl, 13 r²SCAN levels differed in VASP by 0.02 eV (2% of the gap), and 11 lay on average 0.57 eV over the RPA's, HSE06's 0.36 over, DD-PBE0's 0.04 under and HISS's 0.06 over (19, 12, 1 and 2% of G₀W₀'s gap). The correction for images puts its whole charge at the H, which by a model of two point charges lowers its level by about 0.02 eV.", "diffusion": "In six cells of different compositions, r²SCAN's search went on with more starts at every O and about 70% more hops, but within its limits on which minima it pairs. That moved the barrier by at most 0.04 eV (3%), and D at 300 °C by at most 0.4 of a decade. An anneal by a learned potential, of 32 ps at up to 900 K, then led to a deeper site in two, by 0.12 and 0.18 eV (9 and 15% of the barrier, and about a decade in D), or in all six, by up to 0.5, if changes that span the cell count. In 14 cells the lowest site and the two weightiest saddles were converged again in a cell eight times as large, in r²SCAN at the lower cutoff and with no new search. The heights of 27 saddles moved by 0.12 eV (root mean square; 9% of the mean barrier), and by up to 0.3, while 1 didn't converge. None of those cells was of lowered density. Some of a site's depth in a hybrid may be a gain of the film's that r²SCAN lacks. The remaining tests were of single hops in such films. At the full cutoff and with opposite finite differences, 12 hops' r²SCAN prefactors moved by 0.08 of a decade (root mean square; 20%), but the harmonic approximation itself wasn't tested. At the same structures, 31 r²SCAN barriers differed in VASP by 0.05 eV (root mean square; 6%). Against the RPA at the same structures, 36 barriers of defects with H were on average 12% lower in r²SCAN, and 7 to 8% in HSE06 and DD-PBE0, while HISS's scattered by 12%. For 24 of bare vacancies, the root mean square difference was 5% in HSE06 and DD-PBE0, 10% in r²SCAN and 14% in HISS."}, "lab_check": {"sites": "We found no measured thermodynamic level or formation energy of this defect in an amorphous film, so those and their trends with composition are unchecked. r²SCAN and HSE06 make H a shallow donor in crystalline ZnO, In₂O₃ and β-Ga₂O₃, as H or muonium is observed to be, while DD-PBE0 and HISS put its (+1/−1) level 0.3 eV under β-Ga₂O₃'s conduction edge. In dense amorphous InGaZnO₄ each method makes the lowest H⁺ stabler than the lowest H⁻ up to the conduction edge, in all eight cells, and in HSE06 no neutral atom was stable at any of 58 sites, as measured carriers and muons imply. A hydroxyl beside two trapped electrons, which was searched after that check, is stabler than the cell's lowest H⁺ at the edge in one of them in DD-PBE0 and HISS, and in none in r²SCAN or HSE06. With no bar set, H⁻'s filled level there (at the 50 or so sites where it stood out from the valence band) was on average 27% shallower in HSE06 than a measured state that grows with H but may be OH's, and 3 to 6% deeper in HISS and DD-PBE0. Five of hydrogen's harmonic wavenumbers in crystalline ZnO and In₂O₃ were 5.3% from measured ones in r²SCAN (root mean square, with the stretches' anharmonicity taken out), which just misses our bar of 5%. HSE06's gap of amorphous InGaZnO₄ is 21% under measured ones, and DD-PBE0's and HISS's are 8 to 9% over.", "diffusion": "For H⁺ in crystalline In₂O₃, HSE06's diffusivity at 450 °C was 6 times the measured one, within our bar of 30 times, but its activation energy was 44% (0.21 eV) too high, which misses our bar of 25%. In amorphous InGaZnO₄, HSE06's diffusivity (a geometric mean of eight cells) was off from four measured ones by a factor of 12 (from the logarithms' root mean square), within the bar of 30, being about 12 times too low at 100 °C and 19 times too high at 400. Its activation energy was 54% (0.44 eV) over the slope through those four, which misses the bar of 25%, and the other methods' were 46 to 68% over. The search was widened after the first comparison, in which HSE06 had a factor of 14 and 61%. The four are from one study, by way of a later paper's figure, of films rich in H whose ratio we took to be 1:1:1, and don't lie on one line: deuterium's slope up to 200 °C is 0.89 eV, and H's from 300 °C is 1.29. In crystalline ZnO, where we set no bar as measured slopes disagree, HSE06's diffusivity at 300 °C was about 85 times two measured ones, which traps may lower. Models of films' anneals and transistors' drift that were built on like calculations have missed their tests against measurements."}, "density_g/cm³": 5.48, "cells": 8, "the level (+1/−1) between a cell's lowest forms, with H⁻ alone at −1, from the conduction edge, in eV": {"cells": 8}, "the level (+1/−1) between a cell's lowest forms, with the lower of H⁻ and a hydroxyl beside two trapped electrons, from the conduction edge, in eV": {"cells": 8}, "a cell's lowest formation energy at charge +1, with the Fermi level at the conduction edge, in eV": {"cells": 8}, "a cell's lowest formation energy at charge −1 as H⁻, with the Fermi level at the conduction edge, in eV": {"cells": 8}, "the long-range barrier at charge +1, in eV": {"cells": 8}, "D's activation energy from 100 to 400 °C, in eV": {"cells": 8}, "the formation energy at charge +1 at the top of the lowest way of hops across a cell, with the Fermi level at the conduction edge, in eV": {"cells": 8}, "log10 of D, in cm²/s, at 100 °C": {"cells": 8}, "log10 of D, in cm²/s, at 200 °C": {"cells": 8}, "log10 of D, in cm²/s, at 300 °C": {"cells": 8}, "log10 of D, in cm²/s, at 400 °C": {"cells": 8}, "log10 of D at the edge, in cm²/s, at 100 °C": {"cells": 8}, "log10 of D at the edge, in cm²/s, at 200 °C": {"cells": 8}, "log10 of D at the edge, in cm²/s, at 300 °C": {"cells": 8}, "log10 of D at the edge, in cm²/s, at 400 °C": {"cells": 8}}